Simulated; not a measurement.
{"formula": "Sr2Zn2Sb2O", "space_group": "P6_3/mmc", "property": "refractive index and optical absorption", "method": {"name": "r²SCAN by independent particles, moved to HSE06's gap, without excitons, local fields, phonons or spin–orbit coupling", "program": "dft", "known_error": "In our tests on 54 crystals with direct gaps over 1.2 eV, it missed the refractive index measured below the gap by 3% on average, while Abbe numbers were about a quarter too high, and absorption near the edge was often only half the measured."}, "notes": ["If p, d or f levels of Sb form a band edge, spin–orbit coupling mixes them, which can brighten a weak or forbidden transition, though not one that parity forbids, and can shrink the spread between polarisations.", "The onsets share the error of HSE06's gap. In our tests on 150 semiconductors to which it gave 1 to 4 eV, HSE06 missed the measured gap by 0.3 eV on average, and was up to about 1 eV too narrow in ionic ones.", "The remaining notes are on the crystal's structure and ground state.", "The gap of an oxide of Zn, Cd, In or tetravalent Sn in r²SCAN is often half the real one.", "With spin–orbit coupling a gap in r²SCAN is usually too narrow, so it needn't be nearer the real one than the gap without."], "caution": "Some of these results are doubtful; see the notes after them.", "structure": {"cell": {"a": 4.458, "c": 19.675}, "sites": [["Sr", "2a", 0, 0, 0], ["Sr", "2b", 0, 0, 0.25], ["Zn", "4f", "1/3", "2/3", 0.1478], ["Sb", "4f", "1/3", "2/3", 0.6098], ["O", "2c", "1/3", "2/3", 0.25]], "relaxed_in": "r²SCAN", "starting_structure": "a guess, made by putting other elements into another crystal's structure, and relaxing or resizing it with learned potentials"}, "values": {"refractive_index_at_long_wavelengths": 3.03, "electronic_permittivity": 9.21, "refractive_index_at_589_nm": 3.62, "refractive_index_at_589_nm_by_polarisation": {"across c": 3.9, "along c": 2.97}, "birefringence_at_long_wavelengths": 0.545, "birefringence_at_589_nm": 0.931, "abbe_number": null, "onset_of_direct_absorption_at_1_per_μm_eV": 1.77, "onset_above_band_gap_eV": 0.63, "onset_of_direct_absorption_at_10_per_μm_eV": 2.56, "direct_absorption_at_589_nm_per_μm": 3.3, "efficiency_of_an_ideal_solar_cell_0.5_μm_thick_by_direct_absorption_percent": 15.5}, "ground_state": {"method": "r²SCAN", "program": "dft", "energy_above_hull_meV_per_atom": 0, "magnetic_order": "none"}, "notes_on_the_results": {"notes": ["Every transition is moved up by 0.36 eV, which makes the least direct gap 1.73 eV, as in HSE06. The band gap in HSE06 is 1.14 eV, and without phonons nothing is absorbed between the two.", "The transition across r²SCAN's least direct gap, at Γ, is forbidden or nearly so: its Kane energy 2|p|²/m is under 0.01 eV. The first transition at that point whose mean Kane energy is 1 eV or more lies 0.03 eV higher.", "Some polarisation reaches 1 per μm at 1.76 eV, and at 2.58 eV all of them do, a spread of 0.82 eV. By axis, it is first reached at 1.76 eV across c and 2.58 eV along c.", "Up to 9 eV, the mean ε₂, smoothed, has a peak of 18 at 3.5 eV.", "Light of 589 nm lies above the direct gap, so the index there is the real part of a complex one, which we haven't tested and which can change fast with the wavelength. The mean index rises by 0.7766 from 656 to 486 nm, for an Abbe number of 3.4, which doesn't count, since the crystal absorbs at or near those wavelengths.", "Sunlight (AM1.5G) offers 42.8 mA/cm² above the band gap of 1.14 eV, of which a film 500 nm thick on a mirror, with no reflection at its front, absorbs 20.3 by direct transitions. With only the radiative loss of a perfect absorber with that gap, a film's efficiency would be 15.5%. With so indirect a gap a real film also absorbs with a phonon's help, as silicon does, and could be far more efficient.", "Spin–orbit coupling, which is left out, narrows the least direct gap by 0.23 eV, and may move the onsets by as much. The absorption at 589 nm could then be much stronger."]}, "run_times": {"this_property": ["HSE06 single point (14 atoms, 72 k-points): 25 s on 16 vCPUs (AMD EPYC).", "r²SCAN single point with independent-particle optics, 2 runs (14 atoms, 128 k-points): 30 s (1 k-point for the optics, 41 empty bands) and 11 min (83 empty bands) on 4 vCPUs (AMD EPYC).", "Together these used 54 vCPU-minutes."]}}